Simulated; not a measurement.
{"formula": "BaSi2TeO8", "space_group": "C2/m", "property": "band gap under pressure", "method": {"name": "r²SCAN, from cells of slightly less and more volume with the shape and atoms relaxed, at 0 K", "program": "dft", "known_error": "In our tests of r²SCAN on nine mostly stiff crystals without moments, the gap's dE/d ln V was on average 1.0 eV from the measured one and its dE/dP 7 meV per GPa, though a soft crystal's error per GPa can be many times that."}, "notes": ["The slopes leave out spin–orbit coupling, which can change them.", "The remaining notes are on the crystal's structure and ground state.", "The gap in r²SCAN is typically 20 to 30% too narrow, by our tests."], "structure": {"cell": {"a": 8.085, "b": 5.261, "c": 7.992, "beta": 93.94}, "sites": [["Ba", "2a", 0, 0, 0], ["Si", "4i", 0.3669, 0, 0.7025], ["Te", "2c", 0, 0, 0.5], ["O", "4i", 0.2318, 0, 0.5405], ["O", "4i", 0.3119, 0, 0.8867], ["O", "8j", 0.0153, 0.2472, 0.3259]], "relaxed_in": "r²SCAN", "starting_structure": "a calculated one from the Alexandria database"}, "values": {"gap_slope_with_pressure_meV_per_GPa": 55.9, "gap_slope_with_log_volume_eV": -3.32, "least_direct_gap_slope_with_log_volume_eV": -1.89, "hydrostatic_bulk_modulus_GPa": 59.3}, "ground_state": {"method": "r²SCAN", "program": "dft", "energy_above_hull_meV_per_atom": 68, "band_gap_eV": 3.38, "band_gap_with_spin_orbit_eV": 3.39, "magnetic_order": "none"}, "notes_on_the_results": {"notes": ["With 2% less and more volume (steps of 0.02 in ln V), and the shape and atoms relaxed, the pressure changes by +1.23 and −1.14 GPa, which is a bulk modulus of 59.3 GPa. Each 1% of volume changes a by 0.45%, b by 0.08% and c by 0.44%, and the angles too.", "The r²SCAN gap changes by +66 meV when squeezed and by −67 meV when stretched, so dE/d ln V is −3.32 eV and dE/dP is 55.9 meV per GPa.", "The least direct gap changes by +38 meV when squeezed and by −38 meV when stretched, so its dE/d ln V is −1.89 eV and its dE/dP is 31.9 meV per GPa."]}, "run_times": {"this_property": ["r²SCAN relaxation in a fixed cell, 7 runs (12 atoms, 256 k-points): from 9 s (1 step) to 19 s (6 steps) on 16 vCPUs, summing to 99 s.", "r²SCAN single point with band energies, 3 runs (12 atoms, bands at 54 k-points): from 16 s (64 k-points) to 16 s (48 k-points) on 4 vCPUs (Intel Xeon), summing to 48 s.", "Together these used 30 vCPU-minutes."]}}